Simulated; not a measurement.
{"formula": "YBiRuO6", "space_group": "P-31c", "property": "phonon spectrum", "method": {"name": "harmonic phonons by finite displacements in r²SCAN", "program": "Our DFT code for the forces and phonopy 4.13 for the interpolation, with our own scripts for the force constants and sums", "known_error": "In our tests of r²SCAN, 11 of 136 crystals with a measured structure had an imaginary mode, and in 7 crystals whose lowest mode was at 20i to 73i cm⁻¹, VASP's lay within 9 cm⁻¹ of it."}, "notes": ["The force constants are from frozen waves at 4 distinct wavevectors, on a superlattice that is at least 10 Å across. The softest waves were calculated again with more k-points.", "The electrons are smeared by 0.15 eV, which weakens any anomaly that comes from the Fermi surface.", "The zone's boundary is listed only where a wave doubles the cell.", "The k-points can move a metal's low modes far: in our tests a denser mesh raised one by half in one metal, and made a large imaginary one real in another.", "The spectrum is that of this magnetic state, and weak moments that the real metal lacks could hide an instability.", "The dispersion's lines are in the reciprocal axes of the conventional cell, and run from Γ up to the wave that doubles the primitive cell. A point with * is interpolated, which is least sure for the lowest branches, and can make a real mode imaginary.", "A negative frequency is an imaginary one.", "The vibrations are calculated without spin–orbit coupling, which can shift them with such heavy atoms.", "The remaining notes are on the crystal's structure and ground state.", "Without a U, r²SCAN can turn an insulating oxide or halide with moments into a metal.", "The magnetic orders were compared without spin–orbit coupling, which is strong on Ru, and can change which is lowest.", "r²SCAN can give a metal moments that are too large, or that the real one lacks, and can choose the wrong order."], "caution": "Some of these results are doubtful; see the notes after them.", "structure": {"cell": {"a": 5.486, "c": 9.245}, "sites": [["Y", "2c", "1/3", "2/3", 0.25], ["Bi", "2b", 0, 0, 0], ["Ru", "2d", "2/3", "1/3", 0.25], ["O", "12i", 0.0405, 0.3738, 0.6322]], "relaxed_in": "r²SCAN", "starting_structure": "a calculated one from the Alexandria database"}, "values": {"has_imaginary_modes": true, "most_imaginary_frequency_cm-1": -36, "most_imaginary_at": "M", "highest_frequency_cm-1": 582, "optical_frequencies_at_gamma_cm-1": [-33, 62, 72, 72, 87, 112, 112, 112, 112, 114, 118, 150, 150, 200, 200, 210, 225, 225, 249, 255, 255, 283, 302, 302, 313, 313, 351, 367, 367, 370, 411, 426, 426, 440, 447, 447, 452, 452, 462, 462, 466, 471, 478, 478, 503, 503, 507, 518, 518, 567, 579], "frequencies_at_zone_boundary_cm-1": {"M": [-36, 57, 66, 72, 74, 85, 85, 94, 96, 105, 111, 122, 144, 147, 171, 172, 185, 197, 202, 218, 225, 240, 241, 261, 288, 291, 292, 294, 332, 338, 385, 388, 393, 407, 432, 432, 434, 443, 447, 448, 456, 460, 462, 472, 475, 477, 477, 489, 510, 510, 514, 565, 574, 576], "L": [41, 41, 72, 72, 79, 79, 88, 88, 103, 103, 112, 112, 141, 141, 173, 173, 189, 189, 219, 219, 231, 231, 254, 254, 287, 287, 291, 291, 334, 334, 392, 392, 410, 410, 414, 414, 438, 438, 447, 447, 458, 458, 467, 467, 470, 470, 491, 491, 508, 508, 548, 548, 575, 575], "A": [49, 49, 54, 54, 54, 54, 71, 71, 114, 114, 114, 114, 116, 116, 175, 175, 175, 175, 219, 219, 240, 240, 240, 240, 309, 309, 309, 309, 329, 329, 394, 394, 394, 394, 411, 411, 431, 431, 452, 452, 452, 452, 471, 471, 471, 471, 500, 500, 512, 512, 512, 512, 572, 572]}, "dispersion_cm-1": {"(ζ, 0, 0)": {"ζ = 0": [-33, 0, 0, 0, 62, 72, 72, 87, 112, 112, 113, 113, 114, 118, 150, 150, 200, 200, 210, 225, 225, 249, 255, 255, 283, 302, 302, 313, 313, 351, 367, 367, 370, 411, 426, 426, 440, 447, 447, 451, 451, 462, 462, 466, 471, 478, 478, 503, 503, 507, 518, 518, 567, 579], "ζ = 1/4*": [35, 45, 51, 65, 76, 78, 85, 89, 98, 106, 110, 123, 128, 132, 157, 157, 174, 190, 220, 235, 241, 241, 246, 252, 287, 295, 296, 301, 321, 342, 374, 386, 402, 406, 407, 431, 435, 435, 447, 449, 452, 460, 462, 471, 477, 477, 481, 505, 507, 507, 514, 533, 575, 582], "ζ = 1/2": [-36, 57, 66, 72, 74, 85, 85, 94, 96, 105, 111, 122, 144, 147, 171, 172, 185, 197, 202, 218, 225, 240, 241, 261, 288, 291, 292, 294, 332, 338, 385, 388, 393, 407, 432, 432, 434, 443, 447, 448, 456, 460, 462, 472, 475, 477, 477, 489, 510, 510, 514, 565, 574, 576]}, "(ζ, ζ, 0)": {"ζ = 0": [-33, 0, 0, 0, 62, 72, 72, 87, 112, 112, 113, 113, 114, 118, 150, 150, 200, 200, 210, 225, 225, 249, 255, 255, 283, 302, 302, 313, 313, 351, 367, 367, 370, 411, 426, 426, 440, 447, 447, 451, 451, 462, 462, 466, 471, 478, 478, 503, 503, 507, 518, 518, 567, 579], "ζ = 1/3*": [40, 40, 73, 73, 77, 83, 92, 98, 98, 107, 118, 118, 156, 156, 167, 169, 182, 182, 208, 226, 226, 241, 250, 250, 282, 282, 295, 295, 333, 338, 396, 396, 401, 411, 415, 421, 421, 434, 450, 450, 463, 465, 465, 468, 477, 477, 488, 495, 496, 496, 552, 552, 576, 576], "ζ = 1/2": [-36, 57, 66, 72, 74, 85, 85, 94, 96, 105, 111, 122, 144, 147, 171, 172, 185, 197, 202, 218, 225, 240, 241, 261, 288, 291, 292, 294, 332, 338, 385, 388, 393, 407, 432, 432, 434, 443, 447, 448, 456, 460, 462, 472, 475, 477, 477, 489, 510, 510, 514, 565, 574, 576]}, "(0, 0, ζ)": {"ζ = 0": [-33, 0, 0, 0, 62, 72, 72, 87, 112, 112, 113, 113, 114, 118, 150, 150, 200, 200, 210, 225, 225, 249, 255, 255, 283, 302, 302, 313, 313, 351, 367, 367, 370, 411, 426, 426, 440, 447, 447, 451, 451, 462, 462, 466, 471, 478, 478, 503, 503, 507, 518, 518, 567, 579], "ζ = 1/4*": [15, 30, 30, 36, 60, 69, 69, 98, 98, 109, 109, 118, 118, 123, 157, 157, 192, 192, 212, 230, 230, 234, 250, 250, 303, 305, 305, 312, 312, 346, 375, 375, 383, 414, 416, 416, 436, 445, 445, 448, 460, 460, 462, 462, 476, 476, 486, 506, 506, 506, 517, 517, 568, 576], "ζ = 1/2": [49, 49, 54, 54, 54, 54, 71, 71, 114, 114, 114, 114, 116, 116, 175, 175, 175, 175, 219, 219, 240, 240, 240, 240, 309, 309, 309, 309, 329, 329, 394, 394, 394, 394, 411, 411, 431, 431, 452, 452, 452, 452, 471, 471, 471, 471, 500, 500, 512, 512, 512, 512, 572, 572]}}, "density_of_states": {"bin_width_cm-1": 40, "percent_of_modes": [2, 8, 12, 6, 6, 7, 5, 7, 3, 5, 9, 16, 8, 3, 4], "percent_imaginary": 0.3}, "mean_frequency_cm-1": null, "zero_point_energy_meV_per_atom": null, "vibrational_entropy_J_per_K_mol_atoms": null, "isochoric_heat_capacity_J_per_K_mol_atoms": null}, "ground_state": {"method": "r²SCAN", "program": "our DFT code", "energy_above_hull_meV_per_atom": 112, "magnetic_order": "ferromagnetic"}, "notes_on_the_results": {"notes": ["There are imaginary modes at 2 of the 4 wavevectors that were calculated. The lowest calculated mode is 36i cm⁻¹ at M. It has 46% of its kinetic energy on Y, 40% on Bi and 14% on O. Y moves furthest. So in r²SCAN the crystal would distort at 0 K, but that functional can invent such a mode in a magnetic metal. In our test it gave a stable ferromagnet (hcp Co) a mode of about 250i cm⁻¹ in two codes, where PBEsol has a real one at 266 cm⁻¹.", "The sums over the modes don't count as values, since they need every mode to be real. With every imaginary mode, which is 0.3% of all, taken as a real one of the same size, the sums over the zone give a mean frequency of 304 cm⁻¹, a zero-point energy of 56.5 meV per atom, and at 298 K an entropy of 23.4 and a heat capacity of 20.3 J/(K·mol of atoms). The lowest gap in the spectrum runs from 261 to 277 cm⁻¹.", "It's calculated as a metal, without LO–TO splitting, so if the real crystal has a gap, the top of each band of modes may be too low.", "The forces are those of its calculated ferromagnetic order at 0 K."]}, "run_times": {"this_property": ["Our DFT code, r²SCAN single point, 77 runs (spin-polarised): from 8 s (18 atoms, 192 k-points) to 8.1 min (36 atoms, 216 k-points) on 16 vCPUs, summing to 3.4 h.", "phonopy, phonon spectrum and thermal properties from given force constants (18 atoms): 3 s on 4 vCPUs (AMD EPYC).", "phonopy, phonon density of states from given force constants (18 atoms): 2 s on 4 vCPUs (AMD EPYC).", "phonopy, phonon dispersion from given force constants (18 atoms): 2 s on 4 vCPUs (AMD EPYC).", "Together these used 55 vCPU-hours."]}}